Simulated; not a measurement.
{"formula": "Al2SiO5", "space_group": "Pnnm", "property": "point defect", "of": {"defect": "interstitial O"}, "method": {"name": "HSE06 supercell at one k-point, with the atoms held where r²SCAN left them after a search in PBEsol, and corrected for its size", "program": "VASP 6.6.1, with our DFT code for the band gap and the permittivities, and pydefect 0.10.1 for the correction", "known_error": "This sort of defect wasn't checked systematically, but donors' levels deeper than 0.1 eV were 0.3 eV from measured ones on average, and anion vacancies' 0.5 eV."}, "notes": ["Charges from +2 to −2 were calculated, in a supercell of 64 atoms whose images lie 9.6 Å apart. There, at one mean-value k-point, away from Γ, VASP relaxed 20 defect structures with PBEsol, and then, with r²SCAN, the best at each charge that the defect held. A relaxation stops, often at its first step in the second functional, once it is predicted to gain under 4 meV more in the first or 8 meV in the second, and that gain is counted. One that runs out of steps may have up to 50 meV left. The size correction (after Kumagai and Oba) uses a static permittivity of 5.4 to 8.6 by axis.", "Each charge's spin was chosen at a k-point that splits degenerate levels, and in PBEsol unless another came close there, so a higher one may be the true one. Only its likeliest places were calculated, so a lower one may have been missed. Only the nearest neighbours are listed, so longer bonds may be left out.", "The remaining notes are on the crystal's structure and ground state.", "The gap in r²SCAN is typically 20 to 30% too narrow, by our tests."], "caution": "Some of these results are doubtful; see the notes after them.", "structure": {"cell": {"a": 7.791, "b": 7.897, "c": 5.558}, "sites": [["Al", "4e", 0, 0, 0.2418], ["Al", "4g", 0.1297, 0.3612, 0], ["Si", "4g", 0.2462, 0.7484, 0], ["O", "4g", 0.0773, 0.1371, 0], ["O", "4g", 0.1029, 0.5999, 0], ["O", "4g", 0.4247, 0.6376, 0], ["O", "8h", 0.2298, 0.8666, 0.2396]], "relaxed_in": "r²SCAN", "starting_structure": "a measured one from the Crystallography Open Database"}, "values": {"host_band_gap_eV": 6.83, "stable_charges": [2, 1, 0, -1, -2], "transition_levels": [{"charges": "+2/+1", "above_valence_band_eV": 0.28, "below_conduction_band_eV": 6.54}, {"charges": "+1/0", "above_valence_band_eV": 1.24, "below_conduction_band_eV": 5.58}, {"charges": "0/-1", "above_valence_band_eV": 2.39, "below_conduction_band_eV": 4.44}, {"charges": "-1/-2", "above_valence_band_eV": 3.82, "below_conduction_band_eV": 3.01}]}, "ground_state": {"method": "r²SCAN", "program": "our DFT code", "energy_above_hull_meV_per_atom": 0, "magnetic_order": "none"}, "notes_on_the_results": {"notes": ["VASP then ran HSE06 on five of the defect's structures and on the perfect cell, with the atoms held. Those are the states that were stable in r²SCAN or might become so, and the hybrid hasn't tested any other charge. The valence-band top is the perfect cell's highest level, moved by r²SCAN's step from its k-point to the true top, and the gap of 6.8 eV is HSE06's by our DFT code.", "As the Fermi level rises through the gap, the defect's charge goes from +2 to +1, then 0, then −1, then −2. (+2/+1) lies 0.28 eV above the valence-band top and 6.54 eV below the conduction-band bottom. (+1/0) lies 1.24 eV above the valence-band top and 5.58 eV below the conduction-band bottom. (0/−1) lies 2.39 eV above the valence-band top and 4.44 eV below the conduction-band bottom. (−1/−2) lies 3.82 eV above the valence-band top and 3.01 eV below the conduction-band bottom.", "Counting from the valence-band top, the study from r²SCAN's energies, in the same gap, has (+2/+1) at 0.21 eV; (+1/0) at 1.30 eV; (0/−1) at 2.28 eV; (−1/−2) at 3.91 eV.", "At a charge of −2, it has 1 Si at 1.68 Å and 1 Al at 1.85 Å. At a charge of −1, with one unpaired electron and 72% of the atoms' spin on one O, it has 1 Si at 1.76 Å, 1 Al at 1.97 Å and 1 O at 2.08 Å. At a charge of 0, it has 1 O at 1.55 Å and 1 Si at 1.80 Å. At a charge of +1, with one unpaired electron and 80% of the atoms' spin on one O, it has 1 O at 1.44 Å. At a charge of +2, it has 2 O at 1.47 to 1.50 Å.", "At a charge of +1, HSE06 leaves a force of 1.4 eV/Å, net of any in the perfect cell, on an atom, so that state might gain up to some tenths of an eV by relaxing.", "That near the valence-band top, and at so high a charge, (+2/+1) may not lie in the gap at all, given the error of the correction for the cell's size.", "In the study in r²SCAN, the last hole at a charge of +2 and +1 is bound hardly more deeply, if at all, than one that traps itself in the perfect crystal, which gains 1.17 eV with its self-interaction avoided. So it may belong or pass to the host, and those charges may not be stable. HSE06 often makes so wide a gap too narrow, by a few tenths of an eV or, in the widest, by over 2 eV, so levels may lie further from one edge or both than is given, and one just inside the true gap may be missed.", "Another form of this crystal is 2 meV per atom lower, so this one may be unstable to a distortion that this supercell can't hold."]}, "run_times": {"this_property": ["Our DFT code, r²SCAN single point (32 atoms, 24 k-points): 11 s on 4 vCPUs (AMD EPYC).", "Our DFT code, HSE06 single point (32 atoms, 16 k-points): 43 s on 16 vCPUs (AMD EPYC).", "Our DFT code, r²SCAN single point with band energies (32 atoms, 54 k-points, bands at 4 k-points): 16 s on 4 vCPUs (AMD EPYC).", "Our DFT code, r²SCAN DFPT Γ-point phonons, permittivity and Born charges with their ground state (32 atoms, 24 k-points, further k-points of its own for the field's response): 50 s on 16 vCPUs (AMD EPYC).", "pydefect, finite-size charge corrections, 21 runs: 2 to 3 s each on 4 vCPUs, summing to 50 s.", "Its runs, timed or not, include those on the perfect crystal, and the semilocal search for the defect's structures."]}}